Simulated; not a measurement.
{"formula": "Ni2PdF6", "space_group": "P-31m", "property": "phonon spectrum", "method": {"name": "harmonic phonons by finite displacements in r²SCAN+U", "program": "The DFT code for the forces and phonopy 4.13 for the interpolation, with our own scripts for the force constants and sums", "known_error": "In our tests of r²SCAN on magnetic insulators, mostly with a U, the highest optical frequency at Γ, without any longitudinal shift, was typically 1% from the measured one and at worst 35% (17 crystals), and the entropy, which lacks the spins' part, up to 22% too low (4)."}, "notes": ["The force constants are from frozen waves at 4 distinct wavevectors, on a superlattice that is at least 9 Å across.", "The LO–TO splitting is from Born charges and ε∞ found by perturbation theory with PBEsol+U, on the crystal as relaxed in PBEsol+U, with a U of 6.2 eV on Ni and 3.5 eV on Pd, so the longitudinal modes and the highest frequency are less sure than the rest.", "The optical frequencies at Γ are without the shift of the longitudinal modes.", "On a superlattice under 10 Å across the displacements may be off by 5% or more, since it has few of the long waves on which they rest.", "The sums over the modes are given whether or not the crystal survives to each temperature, and leave out anharmonicity, thermal expansion and the spins' part.", "The forces are those of its calculated ferrimagnetic order at 0 K.", "An instability between the calculated wavevectors could be missed, as could a weak one to a uniform strain.", "The Debye temperature is that of a Debye spectrum with the same mean frequency, and can lie far from the usual one, which rests on the sound waves.", "The dispersion's lines are in the reciprocal axes of the conventional cell, and run from Γ up to the wave that doubles the primitive cell. A point with * is interpolated, which is least sure for the lowest branches, and can make a real mode imaginary. At ζ = 0 the longitudinal modes have their shift for that direction. On a superlattice under 10 Å across, a low mode with * can be off by half or more, as one was in our test of HfVGe.", "The remaining notes are on the crystal's structure and ground state.", "r²SCAN+U can choose the wrong magnetic order, or give one to a crystal that really has none."], "caution": "The crystal's structure or ground state is in some doubt; see the notes after the results.", "structure": {"cell": {"a": 5.176, "c": 4.636}, "sites": [["Ni", "2c", "1/3", "2/3", 0], ["Pd", "1b", 0, 0, 0.5], ["F", "6k", 0.3481, 0, 0.2317]], "relaxed_in": "r²SCAN+U (U = 2.4 eV on Ni)", "starting_structure": "a calculated one from the Alexandria database"}, "values": {"has_imaginary_modes": false, "highest_frequency_cm-1": 508, "optical_frequencies_at_gamma_cm-1": [144, 146, 175, 175, 192, 192, 219, 219, 255, 257, 263, 263, 320, 320, 359, 359, 364, 390, 390, 401, 416, 433, 433, 490], "highest_longitudinal_frequency_at_gamma_cm-1": 508, "frequencies_at_zone_boundary_cm-1": {"M": [77, 101, 108, 120, 128, 148, 164, 175, 197, 220, 226, 243, 249, 253, 285, 311, 323, 351, 376, 377, 395, 399, 407, 437, 445, 478, 497], "L": [79, 100, 112, 113, 127, 157, 157, 168, 191, 198, 232, 234, 269, 272, 282, 311, 328, 359, 368, 381, 393, 405, 410, 415, 457, 459, 480], "A": [104, 104, 118, 119, 119, 163, 163, 177, 177, 230, 230, 233, 260, 266, 266, 328, 328, 346, 346, 376, 391, 391, 403, 441, 441, 491, 504]}, "dispersion_cm-1": {"(ζ, 0, 0)": {"ζ = 0": [0, 0, 0, 144, 146, 175, 175, 192, 194, 219, 227, 255, 257, 263, 263, 320, 320, 359, 359, 364, 390, 401, 416, 433, 433, 490, 502], "ζ = 1/4*": [45, 60, 99, 131, 143, 163, 166, 172, 181, 231, 235, 242, 249, 264, 278, 321, 321, 345, 365, 377, 390, 400, 417, 434, 436, 486, 499], "ζ = 1/2": [77, 101, 108, 120, 128, 148, 164, 175, 197, 220, 226, 243, 249, 253, 285, 311, 323, 351, 376, 377, 395, 399, 407, 437, 445, 478, 497]}, "(ζ, ζ, 0)": {"ζ = 0": [0, 0, 0, 144, 146, 175, 175, 192, 194, 219, 227, 255, 257, 263, 263, 320, 320, 359, 359, 364, 390, 401, 416, 433, 433, 490, 502], "ζ = 1/3*": [91, 91, 111, 111, 114, 147, 165, 197, 197, 226, 226, 244, 251, 251, 271, 299, 337, 337, 377, 390, 390, 400, 422, 422, 465, 465, 493], "ζ = 1/2": [77, 101, 108, 120, 128, 148, 164, 175, 197, 220, 226, 243, 249, 253, 285, 311, 323, 351, 376, 377, 395, 399, 407, 437, 445, 478, 497]}, "(0, 0, ζ)": {"ζ = 0": [0, 0, 0, 146, 153, 175, 175, 192, 192, 219, 219, 255, 258, 263, 263, 320, 320, 359, 359, 364, 390, 390, 416, 433, 433, 490, 508], "ζ = 1/4*": [57, 57, 77, 155, 157, 157, 162, 184, 184, 224, 224, 238, 265, 266, 266, 324, 324, 352, 352, 369, 391, 391, 410, 437, 437, 490, 506], "ζ = 1/2": [104, 104, 118, 119, 119, 163, 163, 177, 177, 230, 230, 233, 260, 266, 266, 328, 328, 346, 346, 376, 391, 391, 403, 441, 441, 491, 504]}}, "density_of_states": {"bin_width_cm-1": 40, "percent_of_modes": [0, 3, 9, 11, 10, 8, 12, 5, 8, 13, 9, 6, 4]}, "mean_frequency_cm-1": 277, "mean_frequency_by_element_cm-1": {"Ni": 239, "Pd": 163, "F": 308}, "debye_temperature_of_the_mean_frequency_K": 531, "widest_gap_cm-1": 0, "zero_point_energy_meV_per_atom": 51.5, "vibrational_free_energy_meV_per_atom": {"50 K": 51, "100 K": 50, "200 K": 39, "298 K": 19, "600 K": -80, "1000 K": -269}, "vibrational_entropy_J_per_K_mol_atoms": {"50 K": 1.4, "100 K": 5.6, "200 K": 15.2, "298 K": 23.0, "600 K": 38.9, "1000 K": 51.3}, "isochoric_heat_capacity_J_per_K_mol_atoms": {"50 K": 3.3, "100 K": 9.6, "200 K": 17.8, "298 K": 21.1, "600 K": 23.9, "1000 K": 24.6}, "isochoric_specific_heat_at_298_K_J_per_g_K": 0.563, "mean_on_site_force_constant_N_per_m": {"Ni": 246, "Pd": 207, "F": 122}, "rms_displacement_along_one_axis_at_298_K_Å": {"Ni": 0.079, "Pd": 0.073, "F": 0.1}, "rms_displacement_along_one_axis_at_0_K_Å": {"Ni": 0.041, "Pd": 0.035, "F": 0.06}, "rms_displacement_by_axis_at_298_K_Å": {"Ni": {"c": 0.088, "perpendicular to c": 0.075}, "Pd": {"c": 0.071, "perpendicular to c": 0.074}, "F": {"c": 0.107, "perpendicular to c": 0.097}}}, "ground_state": {"method": "r²SCAN+U", "program": "dft", "energy_above_hull_meV_per_atom": 14, "magnetic_order": "ferrimagnetic"}, "notes_on_the_results": {"notes": ["The zone's boundary is listed only where a wave doubles the cell. The softest mode there has 62% of its kinetic energy on F and 38% on Ni. F moves furthest.", "The spectrum has no gap wider than 6 cm⁻¹.", "The remaining notes are on the crystal's structure and ground state.", "The crystal has moments on Pd, which has no U, and in our tests on such compounds the gap in r²SCAN+U was typically a third of HSE06's."]}, "run_times": {"this_property": ["r²SCAN+U single point (9 atoms, 288 k-points, spin-polarised): 18 s on 4 vCPUs (AMD EPYC).", "r²SCAN+U single point, 28 runs (spin-polarised): from 23 s (9 atoms, 288 k-points) to 50 s (18 atoms, 144 k-points) on 16 vCPUs (AMD EPYC), summing to 16 min.", "PBEsol+U single point, 2 runs (9 atoms, spin-polarised): 6 s (96 k-points) and 11 s (392 k-points) on 4 vCPUs (AMD EPYC).", "PBEsol+U relaxation (9 atoms, 96 k-points, spin-polarised, 5 steps): 11 s on 4 vCPUs (AMD EPYC).", "PBEsol+U single point with band energies, 3 runs (9 atoms, 392 k-points, spin-polarised): from 12 s (bands at 20 k-points) to 19 s (bands at 42 k-points) on 4 vCPUs (AMD EPYC), summing to 46 s.", "PBEsol+U DFPT permittivity and Born charges with their ground state (9 atoms, 150 k-points, further k-points of its own for the field's response, spin-polarised): 16 s on 16 vCPUs (AMD EPYC).", "phonopy, phonon spectrum and thermal properties from given force constants (9 atoms): 4 s on 4 vCPUs (AMD EPYC).", "phonopy, phonon density of states from given force constants (9 atoms): 3 s on 4 vCPUs (AMD EPYC).", "phonopy, phonon dispersion from given force constants (9 atoms): 2 s on 4 vCPUs (AMD EPYC).", "Together these used 4.5 vCPU-hours."]}}